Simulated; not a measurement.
{"formula": "Cm6OsO12", "space_group": "R-3", "property": "band gap", "method": {"name": "HSE06, without phonons or spin–orbit coupling", "program": "dft", "known_error": "We have no test on such magnets, and in our tests on four magnetic dioxides of actinides HSE06 missed the measured gap by 0.3 eV on average."}, "notes": ["Whether the gap is direct is judged in the zone of the magnetic cell, which is twice as large as the crystal's primitive cell and folds its bands.", "HSE06 with spin–orbit coupling isn't set up here for magnets.", "Spin–orbit coupling, which is left out, may change this gap.", "The remaining notes are on the crystal's structure and ground state.", "Nearly all the compounds of Cm from which the hull is built are copies of like elements' compounds, so a missing competing phase is likelier than usual.", "Without a U, r²SCAN can turn an insulating oxide or halide with moments into a metal.", "The magnetic orders were compared without spin–orbit coupling, which is strong on Os, and can change which is lowest.", "r²SCAN can give a metal moments that are too large, or that the real one lacks, and can choose the wrong order."], "caution": "Some of these results are doubtful; see the notes after them.", "values": {"band_gap_eV": 0.08, "gap_type": "indirect, but nearly direct", "least_direct_gap_eV": 0.1, "band_gap_with_spin_orbit_eV": null}, "structure": {"cell": {"a": 10.023, "c": 9.527}, "sites": [["Cm", "18f", 0.0483, 0.2585, 0.65], ["Os", "3a", 0, 0, 0], ["O", "18f", 0.0366, 0.2239, 0.4012], ["O", "18f", 0.0412, 0.1857, 0.8921]], "relaxed_in": "r²SCAN", "starting_structure": "a guess, made by putting other elements into another crystal's structure, with its cell estimated from like compounds, by learned potentials and a fit to DFT's volumes"}, "ground_state": {"method": "r²SCAN", "program": "dft", "energy_above_hull_meV_per_atom": 0, "band_gap_eV": 0.0, "band_gap_with_spin_orbit_eV": 0.0, "magnetic_order": "antiferromagnetic"}, "notes_on_the_results": {"notes": ["HSE06's state is the lower of two that were found with the d or f orbitals filled differently, by 2 meV per atom.", "HSE06 can hold up moments and open a false gap in a compound of a 4d or 5d metal that is really a metal, as many ruthenates and molybdates are.", "The remaining notes are on the crystal's structure and ground state.", "The ground state's Fermi level lies less than 0.1 eV below a gap of about 1.4 eV, with 2 holes between them for every 38 atoms.", "Spin–orbit coupling takes the ground state's density of states at the Fermi level from 0.67 to 0.51 per eV per atom. So large a change may come from a sharp peak, and is then unreliable."]}, "run_times": {"this_property": ["HSE06 single point with band energies, 5 runs (38 atoms, 32 k-points, spin-polarised): from 11 min (bands at 4 k-points) to 5.8 h (bands at 9 k-points) on 32 vCPUs (Intel Xeon), summing to 14 h.", "PBEsol+U single point, 7 runs (38 atoms, 9 k-points, spin-polarised): 27 to 69 s each on 4 vCPUs (Intel Xeon), summing to 6.1 min.", "PBEsol+U search for the lowest filling of the orbitals (38 atoms, 9 k-points, spin-polarised, light settings): 2.0 min on 16 vCPUs (Intel Xeon).", "Together these used 464 vCPU-hours."]}}